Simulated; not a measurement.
{"formula": "HoNiGe3", "space_group": "Cmmm", "property": "orbital make-up of the electronic states", "method": {"name": "r²SCAN, with Löwdin's projections of the states", "program": "our DFT code", "known_error": "In our tests on 61 crystals, our DFT code and VASP agreed within 0.05 eV on a centre and 1 point on a share nine times in ten, but another choice of orbitals often changes a share by 10 to 60% of itself, and typically moves a centre by 0.1 eV, or by 0.3 for an early metal's d and 0.7 for a metal's p."}, "notes": ["Our DFT code projects the states on free atoms' orbitals, made orthogonal by Löwdin's method, and our own script averages over energy, so counts and shares are approximate.", "A shell's centre is the mean energy of the middle 80% of its filled states, over all its element's atoms, and its marks are the means around their 10% and 90% points. Its count includes its share of the bonds, so a formally empty shell has one too.", "Energies are from the Fermi level, and states are counted down to −12 eV, or −17 for Ho 5d, Ge 4s and Ge 4p. A shell may have gaps between its marks, so its centre is a mean and needn't be a level. Weight in a distant band can pull a mark far out, and the centre too.", "Densities of states are of both spins, and are converged to about 5%, except beside narrow peaks and in dips. Those at the Fermi level are averaged over about 0.1 eV, so beside a steep edge they take in its tail.", "The rest of the states lies in shells that aren't named, such as most elements' outer s, or in no orbital, as between the atoms. Most metals' empty p shells aren't projected on, so their neighbours' counts and shares take in part of that weight.", "The d shell of Ho is wide enough to take in part of the neighbours' states, so its weight in the filled states and at the Fermi level can be too high.", "The remaining notes are on the crystal's structure and ground state.", "Ho is calculated as trivalent, with its 4f electrons held in the core, so their moment and levels are left out. Its PAW file is pslibrary's, regenerated with an added f projector that was set by agreement with VASP."], "structure": {"cell": {"a": 4.059, "b": 21.426, "c": 4.055}, "sites": [["Ho", "4i", 0, 0.1684, 0], ["Ni", "4j", 0, 0.3894, 0.5], ["Ge", "4i", 0, 0.4427, 0], ["Ge", "4j", 0, 0.0575, 0.5], ["Ge", "4j", 0, 0.2834, 0.5]], "relaxed_in": "r²SCAN", "starting_structure": "a calculated one from the Materials Project"}, "values": {"filled_shells": {"Ho 5d": {"electrons_per_atom": 2.3, "centre_eV": -3.01, "lower_mark_eV": -8.9, "upper_mark_eV": -0.5}, "Ni 3d": {"electrons_per_atom": 8.9, "centre_eV": -2.65, "lower_mark_eV": -4.1, "upper_mark_eV": -1.3}, "Ge 4s": {"electrons_per_atom": 1.4, "centre_eV": -9.25, "lower_mark_eV": -11.9, "upper_mark_eV": -4.5}, "Ge 4p": {"electrons_per_atom": 2.8, "centre_eV": -3.83, "lower_mark_eV": -8.6, "upper_mark_eV": -1.2}}, "states_at_the_fermi_level_per_eV_per_atom": 0.25, "mean_states_per_eV_per_atom_in_ranges_from_the_fermi_level": {"−1.5 to 0 eV": 0.44, "−0.3 to 0 eV": 0.25, "0 to 0.3 eV": 0.22, "0 to 1.5 eV": 0.27}, "shares_at_the_fermi_level_percent": {"Ge 4p": 35, "Ho 5d": 33, "Ni 3d": 22, "Ge 4s": 5, "the rest": 4}, "states_at_the_fermi_level_per_eV_per_atom_of_its_element": {"Ho 5d": 0.41, "Ni 3d": 0.28, "Ge 4s": 0.022, "Ge 4p": 0.14}}, "ground_state": {"method": "r²SCAN", "program": "our DFT code", "energy_above_hull_meV_per_atom": 0, "magnetic_order_without_4f_moments": "none"}, "notes_on_the_results": {"notes": ["Within 1.5 eV of the Fermi level the density of states, per eV and atom and averaged over about 0.1 eV, is highest (0.69) at the lower end of that range. Within 1.5 eV of the Fermi level it is lowest (0.20) at +0.60 eV."]}, "run_times": {"this_property": ["Our DFT code, r²SCAN single point with density of states (10 atoms, 9×9×9 k-mesh, 4,624-point k-mesh for the density of states): 56 s on 16 vCPUs (AMD EPYC)."]}}